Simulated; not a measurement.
{"formula": "Mg2CdTeSe2", "space_group": "Cmc2_1", "property": "a calculation that gave no result", "of": {"calculation": "a search for hops corrected by DFT", "settings": {"ion": "Se", "by": "vacancy", "directions": 1}}, "method": {"name": "a search for hops corrected by DFT, for the crystal as relaxed in r²SCAN+rVV10", "program": "UPET 0.3.1, and the DFT code"}, "notes": ["The remaining notes are on the crystal's structure and ground state.", "The gap in r²SCAN+rVV10 is typically 20 to 30% too narrow, by our tests.", "With spin–orbit coupling a gap in r²SCAN+rVV10 is usually too narrow, so it needn't be nearer the real one than the gap without."], "structure": {"cell": {"a": 13.077, "b": 7.498, "c": 7.064}, "sites": [["Mg", "8b", 0.1778, 0.156, 0], ["Cd", "4a", 0, 0.3163, 0.4743], ["Te", "4a", 0, 0.3206, 0.8734], ["Se", "8b", 0.1733, 0.1613, 0.3641]], "relaxed_in": "r²SCAN+rVV10", "starting_structure": "a calculated one from the Alexandria database"}, "ground_state": {"method": "r²SCAN+rVV10", "program": "dft", "energy_above_hull_meV_per_atom": 57, "magnetic_order": "none"}, "notes_on_the_results": {"notes": ["No barrier is given for Se by vacancies, since DFT moves the vacancy's atoms so far from the learned potential's places that it may be another one. The search ran in the learned potential PET-MAD, in a supercell of 48 atoms that repeats every 10.3 Å, with the crystal's lattice held. The vacancy is made by removing Se²⁻, against a uniform background charge. As the potential relaxes it in this supercell, without DFT, the vacancy is on a single site (1 atom of Cd has moved 1.0 Å). Energies are counted from the vacancy's lowest form, and the potential's values, in the same supercell, are in brackets. Those values and all of the potential's other figures below come from structures that the potential relaxed and DFT didn't. The hop calculated in r²SCAN+rVV10 is one of 4.25 Å in the ab plane, with its saddle at 1.72 eV (2.03). DFT's steps broke off before they had settled the saddle at 1.72 eV, so that energy is only the last step's, and is no result. The potential's own energies, on structures that it relaxed and DFT didn't, give 2.03 eV in this supercell. Taken as they stand, DFT's give a path along b at 1.72 eV. That figure comes from a run that broke down, so it is no result. In the supercell the potential has 2.03 eV for the saddle that limits its own easiest path, and on the same structures, with no atom moved, a second potential, PET-OMat, has 1.85 eV."]}, "run_times": {"this_calculation": ["The learned potential PET-MAD, relaxations and nudged elastic bands for a vacancy's hops, then single points of the smaller cell in PET-OMat (47 atoms, at least 6 paths, minima and saddles relaxed again with 287 atoms): 14 min on 16 vCPUs (AMD EPYC).", "The learned potential PET-MAD, finite-difference Hessian to precondition DFT's steps, 2 runs (47 atoms): 26 to 29 s each on 4 vCPUs (AMD EPYC).", "r²SCAN+rVV10 single point, 21 runs (47 atoms, 1 k-point, charged cell): 13 s to 1.8 min each on 4 vCPUs, summing to 21 min.", "Together these used 5.1 vCPU-hours."]}}